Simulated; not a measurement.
{"formula": "CsRbCoBr4", "space_group": "P2_1/m", "property": "magnetic ground state among collinear orders", "method": {"name": "r²SCAN+U+rVV10 (U = 2.3 eV on Co)", "program": "dft", "known_error": "On oxides and halides with a U in our tests, it told rightly whether a magnet has a net moment or is an antiferromagnet in 158 of 184, missed measured ordered moments by 0.3 μB on average, and gave an order to 10 of 11 that really have none. Its competing phases and elements may have used any of our builds. Put on one zero, their energies agreed within 0.13 meV per atom in nine of ten, but about one magnetic run in fifty ended in another state."}, "notes": ["The moments are spins alone, and a site's is that within a sphere whose radius is about 0.4 of its atom's shortest bond.", "A label such as Br1 counts that element's sites, in the structure's order.", "In our tests on five chlorides and bromides, the gap in r²SCAN with a U was up to 1.5 eV too narrow."], "caution": "Some of these results are doubtful; see the notes after them.", "values": {"magnetic_order": "antiferromagnetic", "kind_of_order_is_decided_in_this_method": true, "net_moment_μB_per_formula_unit": 0.0, "site_moments_μB": {"Co": [2.58, -2.58], "Br1": [0.04, -0.04], "Br2": [0.04, -0.04], "Br3": [0.04, -0.04]}, "list_of_orders": [{"order": "the ground state's order (spins opposed in half of the Co–Co pairs at 6.30 Å, half at 6.56 Å, all at 6.87 Å and half at 6.92 Å)", "energy_meV_per_magnetic_atom": -1.8}, {"order": "spins opposed in half of the Co–Co pairs at 6.30 Å, half at 6.56 Å, none at 6.87 Å and half at 6.92 Å", "energy_meV_per_magnetic_atom": -1.7}, {"order": "spins opposed in none of the Co–Co pairs at 6.30 Å, all at 6.56 Å, all at 6.87 Å and all at 6.92 Å", "energy_meV_per_magnetic_atom": -0.7}, {"order": "spins opposed in all of the Co–Co pairs at 6.30 Å, all at 6.56 Å, none at 6.87 Å and all at 6.92 Å", "energy_meV_per_magnetic_atom": -0.7}, {"order": "parallel spins", "energy_meV_per_magnetic_atom": 0}]}, "structure": {"cell": {"a": 6.875, "b": 7.491, "c": 10.297, "beta": 111.71}, "sites": [["Cs", "2e", 0.164, 0.25, 0.4021], ["Rb", "2e", 0.3031, 0.25, 0.9703], ["Co", "2e", 0.6718, 0.25, 0.781], ["Br", "2e", 0.8493, 0.25, 0.0342], ["Br", "2e", 0.9022, 0.25, 0.6541], ["Br", "4f", 0.4501, -0.0088, 0.7224]], "relaxed_in": "r²SCAN+U+rVV10 (U = 2.3 eV on Co)", "starting_structure": "a calculated one from the Alexandria database"}, "ground_state": {"method": "r²SCAN+U+rVV10", "program": "dft", "energy_above_hull_meV_per_atom": 0}, "notes_on_the_results": {"notes": ["By their coarse meshes of k-points, the list's energies can be several meV off.", "Spins are opposed in half of the Co–Co pairs at 6.30 Å and in half at 6.56 Å. The spins form (111) layers 1.6 to 2.3 Å apart, two up and two down. With its spins parallel, the net moment is 3.00 μB per formula unit, which counts the spin outside the spheres too.", "This is the lowest state found from 16 collinear starts. The list's distances and energies, per Co, are from rougher runs with fewer k-points, on the structure relaxed from parallel spins. With the full k-points, and relaxed only where that promised a gain, this state lies 1.8 meV per Co below parallel spins. Relaxing this order promised next to no gain, so its structure is the one to which the parallel start relaxed. The list leaves out further states, from −0.5 up.", "The electrons with a U may settle in several states, and this is the lowest that a search found in this cell."]}}